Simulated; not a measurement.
{"formula": "PbNb2O6", "space_group": "R3m", "property": "orbital make-up of the electronic states", "method": {"name": "r²SCAN, with Löwdin's projections of the states", "program": "our DFT code", "known_error": "In our tests on 61 crystals, our DFT code and VASP agreed within 0.05 eV on a centre and 1 point on a share nine times in ten, but another choice of orbitals often changes a share by 10 to 60% of itself, and typically moves a centre by 0.1 eV, or by 0.3 for an early metal's d and 0.7 for a metal's p."}, "notes": ["Our DFT code projects the states on free atoms' orbitals, made orthogonal by Löwdin's method, and our own script averages over energy, so counts and shares are approximate.", "A shell's centre is the mean energy of the middle 80% of its filled states, over all its element's atoms, and its marks are the means around their 10% and 90% points. Its count includes its share of the bonds, so a formally empty shell has one too.", "What a shell has below the lowest energy that is counted, as in the 2s bands of N, O and F, is left out, so its count can be short.", "Energies are from the valence-band top, and states are counted down to −12 eV, or −17 for Pb 6s. A shell may have gaps between its marks, so its centre is a mean and needn't be a level. Weight in a distant band can pull a mark far out, and the centre too.", "The shares of the highest filled and the lowest empty state are means over any states that are degenerate with them. Those within 0.3 eV can differ, since a flatter band nearby can outweigh that state.", "The rest of the states lies in shells that aren't named, such as most elements' outer s, or in no orbital, as between the atoms. Most metals' empty p shells aren't projected on, so their neighbours' counts and shares take in part of that weight.", "These states are calculated without spin–orbit coupling, which would split Pb 6p.", "The remaining notes are on the crystal's structure and ground state.", "A real form can lie above another if it is made at high pressure or temperature. DFT can also misrank two forms, as r²SCAN puts rutile above anatase, and hcp Co above bcc.", "In a wide-gap oxide of Ti, V, Nb, Ta, Mo or W, the gap in r²SCAN is typically 0 to 15% below the measured edge of absorption, by our tests."], "caution": "The crystal's structure or ground state is in some doubt; see the notes after the results.", "values": {"filled_shells": {"Pb 6s": {"electrons_per_atom": 1.8, "centre_eV": -5.27, "lower_mark_eV": -7.0, "upper_mark_eV": -0.8}, "Pb 6p": {"electrons_per_atom": 0.8, "centre_eV": -2.55, "lower_mark_eV": -4.6, "upper_mark_eV": -0.6}, "Nb 4d": {"electrons_per_atom": 2.5, "centre_eV": -3.61, "lower_mark_eV": -5.0, "upper_mark_eV": -1.7}, "O 2p": {"electrons_per_atom": 4.8, "centre_eV": -2.27, "lower_mark_eV": -4.6, "upper_mark_eV": -0.6}}, "shares_within_0.3_eV_of_the_valence_band_top_percent": {"O 2p": 83, "Pb 6s": 10, "Pb 6p": 4, "Nb 4d": 1, "the rest": 2}, "shares_within_0.3_eV_of_the_conduction_band_bottom_percent": {"Nb 4d": 86, "O 2p": 10, "Pb 6p": 2, "the rest": 2}, "shares_of_the_highest_filled_state_percent": {"O 2p": 86, "Pb 6s": 10, "Pb 6p": 2, "Nb 4d": 1, "the rest": 1}, "shares_of_the_lowest_empty_state_percent": {"Nb 4d": 83, "O 2p": 12, "Pb 6p": 3, "the rest": 3}}, "structure": {"cell": {"a": 10.557, "c": 11.554}, "sites": [["Pb", "3a", 0, 0, 0], ["Pb", "3a", 0, 0, 0.3016], ["Pb", "3a", 0, 0, 0.6436], ["Nb", "18c", 0.0184, 0.3382, 0.1486], ["O", "9b", 0.0938, 0.9062, 0.1373], ["O", "9b", 0.1528, 0.8472, 0.8], ["O", "9b", 0.1814, 0.8186, 0.528], ["O", "9b", 0.2354, 0.7646, 0.187], ["O", "18c", 0.001, 0.2816, 0.3286]], "relaxed_in": "r²SCAN", "starting_structure": "a calculated one from the Materials Project"}, "ground_state": {"method": "r²SCAN", "program": "our DFT code", "energy_above_hull_meV_per_atom": 7, "magnetic_order": "none"}, "notes_on_the_results": {"notes": ["The remaining notes are on the crystal's structure and ground state.", "The crystal lies 7 meV per atom above another structure of this formula, one built by analogy with a form of SnNb₂O₆, in space group C2/c."]}, "run_times": {"this_property": ["Our DFT code, r²SCAN single point with density of states (27 atoms, 4×4×4 k-mesh, 8×8×8 k-mesh for the density of states): 68 s on 16 vCPUs (AMD EPYC)."]}}